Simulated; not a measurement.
{"formula": "La2Au2Zn3", "space_group": "C2/m", "property": "plasma frequency and Fermi velocity", "method": {"name": "r²SCAN", "program": "The DFT code and BoltzTraP2 26.3.1", "known_error": "In our tests on 28 metals, its plasma frequencies missed the measured ones by 13% in the median and were mostly too high, most of all in the magnets Fe and FeSn, at 1.7 and 2.6 times the measured."}, "notes": ["BoltzTraP2 interpolated the bands from 1020 irreducible k-points. The sums over the Fermi surface are at 300 K, without spin–orbit coupling. The plasma frequency is Drude's, unscreened. All electrons are taken to have one mean free path λ, which isn't calculated. Correlations that make electrons heavier are left out."], "values": {"plasma_frequency_eV": 3.74, "rms_fermi_velocity_1e5_m_per_s": 4.81, "resistivity_times_mean_free_path_1e-16_ohm_m2": 18.4, "lowest_plasma_frequency_eV": 3.29, "highest_plasma_frequency_eV": 4.08, "resistivity_times_mean_free_path_along_best_axis_1e-16_ohm_m2": 16.4, "resistivity_times_mean_free_path_along_worst_axis_1e-16_ohm_m2": 23.2}, "structure": {"cell": {"a": 10.181, "b": 4.745, "c": 6.634, "beta": 107.3}, "sites": [["La", "4i", 0.3575, 0, 0.2255], ["Au", "4i", 0.3341, 0, 0.7363], ["Zn", "2a", 0, 0, 0], ["Zn", "4i", 0.0931, 0, 0.4068]], "relaxed_in": "r²SCAN", "starting_structure": "a calculated one from the Alexandria database"}, "ground_state": {"method": "r²SCAN", "program": "dft", "energy_above_hull_meV_per_atom": 50, "magnetic_order": "none"}, "notes_on_the_results": {"notes": ["The plasma frequency is 4.08 eV along b, 3.81 normal to the ab plane and 3.29 along a, with a root mean square of 3.74. On their own k-mesh, these sums have 0.51 states per eV and atom at the Fermi level.", "The resistivity times λ is 16.4 × 10⁻¹⁶ Ω m² at 3° from c, 16.9 along b and 23.2 at 3° from the normal to the bc plane, with a harmonic mean of 18.4."]}, "run_times": {"this_property": ["r²SCAN single point with band energies, 5 runs (7 atoms, 288 k-points): from 12 s (bands at 138 k-points) to 20 s (bands at 1,020 k-points) on 16 vCPUs (AMD EPYC), summing to 79 s.", "BoltzTraP2, band interpolation and Boltzmann transport, 3 runs (7 atoms, 5 bands): from 5 s (138 irreducible k-points) to 7 s (1,020 irreducible k-points) on 4 vCPUs (Intel Xeon), summing to 17 s.", "Together these used 22 vCPU-minutes."]}}